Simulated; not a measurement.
{"formula": "Zr6FeTe2", "space_group": "P-62m", "property": "phonon-limited electrical resistivity", "method": {"name": "An attempt at harmonic phonons and their coupling to each spin's electrons by linear response in PBEsol, without spin–orbit coupling", "program": "dft", "known_error": "It leaves out magnons and disorder of the spins, and in our tests it gave 0.24 to 0.79 times the measured resistivities of seven magnets that are ordered at 300 K, and Fe's current a polarisation of 21%, against 77% measured in a film (arXiv:2412.20531)."}, "notes": ["It's in PBEsol since we don't run r²SCAN's linear response on magnets.", "The remaining notes are on the crystal's structure and ground state.", "r²SCAN can give a metal moments that are too large, or that the real one lacks, and can choose the wrong order."], "caution": "The crystal's structure or ground state is in some doubt; see the notes after the results.", "values": {"resistivity_300K_microohm_cm": null}, "structure": {"cell": {"a": 7.766, "c": 3.68}, "sites": [["Zr", "3f", 0.4074, 0, 0], ["Zr", "3g", 0.7603, 0, 0.5], ["Fe", "1a", 0, 0, 0], ["Te", "2d", "1/3", "2/3", 0.5]], "relaxed_in": "r²SCAN", "starting_structure": "a measured one from the Crystallography Open Database"}, "ground_state": {"method": "r²SCAN", "program": "dft", "energy_above_hull_meV_per_atom": 0, "magnetic_order": "ferromagnetic", "kind_of_order_is_decided_in_this_method": false}, "notes_on_the_results": {"notes": ["No value is given. PBEsol loses its moments, so the response would be of another state than the ground state's. Either state may be the real one.", "The remaining notes are on the crystal's structure and ground state.", "The magnetic order is undecided, since an order that lay near or below parallel spins in rougher runs has no final run on this structure.", "A distortion to a lower symmetry shifts atoms by up to 0.07 Å, which is averaged out in the structure that is given."]}, "run_times": {"this_property": ["PBEsol single point (36 atoms, 18 k-points, spin-polarised): 58 s on 4 vCPUs (AMD EPYC).", "PBEsol single point, 2 runs (36 atoms, 168 k-points): 40 s and 1.7 min (spin-polarised) on 16 vCPUs (AMD EPYC).", "PBEsol relaxation (36 atoms, 56 k-points, 7 steps): 58 s on 16 vCPUs (AMD EPYC).", "Together these used 58 vCPU-minutes."]}}